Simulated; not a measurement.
{"formula": "C10H14Cl4", "space_group": "P2_1", "property": "band gap", "method": {"name": "HSE06, without phonons or spin–orbit coupling, but for the values that name the coupling", "program": "dft", "known_error": "In our tests on crystals of molecules or rare-gas atoms, HSE06's gap was 2 to 4.6 eV narrower than our G₀W₀'s and 3.8 narrower than one measured band gap, though 0.3 above one edge of absorption."}, "notes": ["HSE06's band edges were sought on its k-mesh, at points where the ground state's bands lie at or near their edges, and where its own levels pointed to a narrower gap. So a place that symmetry doesn't fix is usually taken from those bands, and is only rough.", "Coordinates of k are in the reciprocal axes of the conventional cell."], "structure": {"cell": {"a": 7.088, "b": 7.828, "c": 10.845, "beta": 103.98}, "sites": [["C", "2a", 0.0155, -0.0119, 0.173], ["C", "2a", 0.0779, 0.7311, 0.7061], ["C", "2a", 0.0809, 0.5384, 0.7216], ["C", "2a", 0.1269, 0.3063, 0.3275], ["C", "2a", 0.1263, 0.5, 0.3309], ["C", "2a", 0.2255, 0.0553, 0.1932], ["C", "2a", 0.2335, 0.2455, 0.2281], ["C", "2a", 0.2882, 0.0259, 0.0714], ["C", "2a", 0.3525, 0.1431, 0.0033], ["C", "2a", 0.3549, 0.9424, 0.2961], ["H", "2a", 0.0052, 0.4774, 0.6327], ["H", "2a", 0.0123, 0.8498, 0.1593], ["H", "2a", 0.0519, 0.5481, 0.2371], ["H", "2a", 0.0517, 0.5479, 0.4006], ["H", "2a", 0.1534, 0.7913, 0.7954], ["H", "2a", 0.1659, 0.3174, 0.1423], ["H", "2a", 0.2302, 0.4917, 0.7445], ["H", "2a", 0.2753, 0.5478, 0.355], ["H", "2a", 0.2701, 0.8953, 0.036], ["H", "2a", 0.2978, 0.9301, 0.3802], ["H", "2a", 0.3685, 0.815, 0.2582], ["H", "2a", 0.3846, 0.2878, 0.2574], ["H", "2a", 0.3768, 0.2768, 0.0272], ["H", "2a", 0.4996, 0.9982, 0.3264], ["Cl", "2a", 0.1379, 0.5688, 0.9766], ["Cl", "2a", 0.2202, 0.7915, 0.5963], ["Cl", "2a", 0.2549, 0.2346, 0.4869], ["Cl", "2a", 0.3948, 0.094, 0.8557]], "relaxed_in": "r²SCAN+rVV10", "starting_structure": "a measured one from the Crystallography Open Database"}, "values": {"band_gap_eV": 6.0, "gap_type": "direct", "valence_top_at": "near k = (0, 0.33, 0)", "conduction_bottom_at": "near k = (0, 0.33, 0)", "least_direct_gap_eV": 6.0, "band_gap_with_spin_orbit_eV": 6.0}, "ground_state": {"method": "r²SCAN+rVV10", "program": "dft", "energy_above_hull_meV_per_atom": 111, "band_gap_eV": 5.0, "magnetic_order": "none"}, "notes_on_the_results": {"notes": ["The valence bands are as high at the zone-boundary point k = (0, 0.5, 0), to within 0.01 eV.", "Spin–orbit coupling doesn't change the gap in r²SCAN on this structure, and so is taken not to change HSE06's.", "The remaining notes are on the crystal's structure and ground state.", "Its volume ends 7% smaller than in the measured structure from which it began. The calculation leaves out thermal and zero-point expansion."]}, "run_times": {"this_property": ["HSE06 single point with band energies (56 atoms, 12 k-points, bands at 9 k-points): 42 s on 16 vCPUs (AMD EPYC).", "r²SCAN single point, 2 runs (56 atoms): 10 s (24 k-points) and 17 s (72 k-points) on 16 vCPUs (AMD EPYC).", "r²SCAN single point with band energies, 3 runs (56 atoms, 24 k-points): from 12 s (bands at 8 k-points) to 34 s (bands at 69 k-points) on 16 vCPUs (AMD EPYC), summing to 69 s.", "r²SCAN+SOC single point with band energies (56 atoms, 24 k-points, with a search for the band edges over many further k-points): 2.0 min on 16 vCPUs (AMD EPYC).", "Together these used 69 vCPU-minutes.", "Of these, the runs added for a study of the band edges with spin–orbit coupling (methods run: r²SCAN, r²SCAN+SOC) used 57 vCPU-minutes.", "A calculation may also rest on runs that weren't added for it."]}}